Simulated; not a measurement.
{"formula": "CaZrO3", "space_group": "Pnma", "property": "a first look at the mean thermal expansion and, from orthorhombic up, each axis's", "method": {"name": "quasi-harmonic phonons in a learned potential, starting from the crystal as relaxed in r²SCAN", "program": "the learned potential PET-OMAD", "settings": {"potential": "PET-OMAD"}, "run_in": "PET-OMAD", "by_quantity": ["bulk modulus: PET-OMAD, Reuss's bound at 300 K, on a structure that the potential relaxed and DFT didn't", "Grüneisen parameter: PET-OMAD, quasi-harmonic to first order, on a structure that the potential relaxed and DFT didn't, at 300 K", "heat capacity: PET-OMAD, quasi-harmonic to first order, at constant pressure, on a structure that the potential relaxed and DFT didn't, at 300 K", "linear thermal expansion: PET-OMAD, quasi-harmonic to first order, on a structure that the potential relaxed and DFT didn't, at 300 K; a mean over directions"], "in_general": "The potential, not DFT, relaxes the crystal, whose phonons are calculated with it pulled and pushed. Grüneisen's relation gives the expansion, at the volume of 0 K. A potential's phonons can change erratically with strain. Which axis expands most is often wrong. The potential gives the forces and stresses. Our own scripts relax the crystal and take its compliance and force constants by finite differences, phonopy interpolates those, and the scripts sum over the modes.", "caveats": ["In our test PET-OMAD ranked the axes rightly for only 11 of 22 crystals. It leaves out electrons, spins, defects, melting and other changes of phase, and any anharmonicity beyond the modes' shift with strain.", "This first-order formula was chosen here over the full quasi-harmonic one because it matched measured expansions better, and this crystal may have been among those compared."]}, "caution": "Some of these results are doubtful; see the notes after them.", "structure": {"cell": {"a": 5.771, "b": 8.013, "c": 5.579}, "sites": [["Ca", "4c", 0.0516, 0.25, 0.4862], ["Zr", "4a", 0, 0, 0], ["O", "4c", 0.4583, 0.25, 0.6078], ["O", "8d", 0.2002, 0.5573, 0.6975]], "relaxed_in": "r²SCAN", "starting_structure": "a measured one from the Crystallography Open Database"}, "values": {"mean_linear_thermal_expansion_at_300_K_by_a_learned_potential_in_10⁻⁶/K": 11.8, "mean_linear_thermal_expansion_from_300_to_1000_K_by_a_learned_potential_in_10⁻⁶/K": null, "mean_Grüneisen_parameter_at_300_K_by_a_learned_potential": 2.02, "thermal_pressure_coefficient_at_300_K_by_a_learned_potential_in_MPa/K": 5.34, "Reuss_bulk_modulus_at_300_K_by_a_learned_potential_in_GPa": "147.0 (and 154.8 at 0 K without vibrations)", "heat_capacity_at_constant_pressure_at_300_K_by_a_learned_potential_in_J/(K·mol_of_atoms)": 20.8, "thermal_expansion_along_a_at_300_K_by_a_learned_potential_in_10⁻⁶/K": 8.9, "thermal_expansion_along_b_at_300_K_by_a_learned_potential_in_10⁻⁶/K": 18.2, "thermal_expansion_along_c_at_300_K_by_a_learned_potential_in_10⁻⁶/K": 8.4}, "notes_on_the_results": {"notes": ["Thermal expansion, quasi-harmonic to first order, in the learned potential PET-OMAD, which learned PBEsol. The potential itself relaxed the crystal, to 12.70 Å³ per atom, and every value here is for that structure, which DFT didn't relax. The phonons are on a dense mesh, with the crystal pulled and pushed a little. The axes are those of its cell in Pnma, with a = 5.74, b = 7.97 and c = 5.55 Å. The values along them are very unsure: the length of our pulls alone can part two equivalent directions by 10 × 10⁻⁶/K, as it did when hcp Zr was treated as orthorhombic. In our test PET-OMAD ranked the axes rightly for only 11 of 22 crystals. It leaves out electrons, spins, defects, melting and other changes of phase, and any anharmonicity beyond the modes' shift with strain.", "At 300 K the mean linear coefficient is 11.8 × 10⁻⁶/K: 8.9 along a, 18.2 along b and 8.4 along c. The mean coefficient is 5.6 at 100 K, 9.9 at 200 K, 12.7 at 400 K, 13.2 at 500 K and 13.6 at 700 K. By 1000 K its length along an axis has changed by over 1.7%, beyond which this first-order theory isn't trusted. At face value, and if the crystal stays solid, it gives an average of 13.4 from 300 to 1000 K, which isn't counted as a result. The modes and the stiffness are kept as at 0 K, so a real crystal's coefficient usually rises further when hot.", "At 300 K the coefficient is the mean Grüneisen parameter, 2.02, times the heat capacity, 2.64 J/(K cm³), over three times the bulk modulus, 150.2 GPa by Reuss's bound, all at the volume that zero-point motion gives at 0 K. The first two multiply to the thermal pressure coefficient, by which the pressure rises at fixed volume: 5.34 MPa/K.", "The lowest third of the modes, at 142 cm⁻¹ on average and with 36% of their kinetic energy on Ca, have a Grüneisen parameter of 2.29, and add 5.3 × 10⁻⁶/K to the mean coefficient. For the middle third (285 cm⁻¹, 57% on O) those are 1.96 and 4.0, and for the highest (500 cm⁻¹, 92% on O) 1.70 and 2.6.", "If the cell were held, the thermal pressure would grow by 4.95 along a, 6.36 along b and 4.62 along c, in MPa/K. The compliances that turn that into strain, at the volume of 0 K, are S₁₁ = 4.41, S₂₂ = 4.32, S₃₃ = 5.19, S₁₂ = −0.81, S₁₃ = −1.69 and S₂₃ = −1.13 per TPa.", "Zero-point motion changes the static crystal's volume by +0.86%, and warming to 300 K by a further +0.64%. That takes the bulk modulus from the static crystal's 154.8 GPa to 147.0. The heat capacity at 300 K is 20.4 J/(K·mol of atoms) at constant volume, and 20.8 at constant pressure."], "on_the_method": {"caveats": ["The phonons are on a dense mesh, with the crystal pulled and pushed a little. The axes are those of its cell in Pnma, with a = 5.74, b = 7.97 and c = 5.55 Å. The values along them are very unsure: the length of our pulls alone can part two equivalent directions by 10 × 10⁻⁶/K, as it did when hcp Zr was treated as orthorhombic."]}}, "run_times": {"this_calculation": ["The learned potential PET-OMAD, relaxation (20 atoms): 9 s on 4 vCPUs (Intel Xeon).", "The learned potential PET-OMAD, relaxation, and quasi-harmonic phonons in supercells (20-atom unit cell): 3.4 min on 4 vCPUs (Intel Xeon).", "Together these used 14 vCPU-minutes."]}}